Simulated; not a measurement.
{"formula": "V2C", "space_group": "P-3m1", "property": "surface energy and work function", "of": {"face": "(1 0 -1 0)", "termination": "V, with C at 0.83 Å beneath it as cut"}, "method": {"name": "r²SCAN on a slab", "program": "dft", "known_error": "In our r²SCAN tests, work functions were 0.2 eV too low on average and up to 0.7 (37 faces of 16 crystals), and five elements' mean surface energies within 21% of measurement; compounds' are untested."}, "notes": ["The surface stress is rough: in our test on one face of a metal, it went from 0.8 to 1.9 N/m with the mesh and the thickness.", "The cut breaks 61.8 V–V (2.77 to 2.88 Å) and 15.4 V–C (2.02 Å) bonds per nm², for the two new faces together.", "The slab is bare and stoichiometric. A learned potential (PET-OMat) chose its cut and starting positions, from which r²SCAN relaxed it. A reconstruction may have been missed, and no other thickness was tried.", "The remaining notes are on the crystal's structure and ground state.", "A real form can lie above another if it is made at high pressure or temperature. DFT can also misrank two forms, as r²SCAN puts rutile above anatase, and hcp Co above bcc."], "caution": "The crystal's structure or ground state is in some doubt; see the notes after the results.", "values": {"surface_energy_J_per_m2": 3.54, "work_function_eV": 3.24, "tensile_surface_stress_averaged_over_directions_N_per_m": 2.5, "outer_atoms_move_out_from_slab_middle_A": {"V": -0.27}}, "structure": {"cell": {"a": 2.877, "c": 4.502}, "sites": [["V", "2d", "1/3", "2/3", 0.2543], ["C", "1a", 0, 0, 0]], "relaxed_in": "r²SCAN", "starting_structure": "a calculated one from the Materials Project", "slab": {"atoms": 18, "thickness_A": 14.9, "surface_cell": {"a": 2.88, "b": 4.5, "gamma": 90.0}}}, "ground_state": {"method": "r²SCAN", "program": "dft", "energy_above_hull_meV_per_atom": 12, "magnetic_order": "none"}, "notes_on_the_results": {"notes": ["The remaining notes are on the crystal's structure and ground state.", "The crystal lies 12 meV per atom above another structure of this formula, one built by analogy with a form of Nb₂C, in space group Pnma."]}, "run_times": {"this_property": ["The learned potential PET-OMat, first guess at the structure, which DFT may not use (3 atoms): 8 s on 4 vCPUs (AMD EPYC).", "The learned potential PET-OMat, screening and relaxations of candidate slabs, 3 runs (at most 112 atoms): from 26 s (1 face) to 80 s (12 faces) on 16 vCPUs, summing to 2.2 min.", "r²SCAN relaxation in a fixed cell (9 atoms, 169 k-points, cell with vacuum, 4 steps): 12 s on 4 vCPUs (AMD EPYC).", "r²SCAN relaxation in a fixed cell, 2 runs (cell with vacuum, 4 steps): 41 s (18 atoms, 104 k-points) and 2.3 min (21 atoms, 91 k-points) on 16 vCPUs (AMD EPYC).", "r²SCAN single point, 4 runs: from 4 s (3 atoms, 5,415 k-points) to 26 s (3 atoms, 6,270 k-points) on 4 vCPUs (AMD EPYC), summing to 56 s.", "r²SCAN single point, 2 runs (cell with vacuum): 27 s (18 atoms, 228 k-points) and 34 s (21 atoms, 209 k-points) on 16 vCPUs.", "Together these used 1.7 vCPU-hours.", "These runs were for 3 cuts of its faces together."]}}